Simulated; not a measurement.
{"property": "capture of carriers at a defect's level", "host": "Hf₀.₅Zr₀.₅O₂ in hafnia's polar orthorhombic form, with Hf and Zr in alternate (001) planes", "formula": "HfZrO4", "space_group": "Pc", "defect": "Mg on a site of Hf next to Si on a site of Hf", "symbol": "Mg_Hf–Si_Hf", "level": "(+1/0)", "series": ["Capture at the levels of Mg_Hf–Si_Hf in Hf₀.₅Zr₀.₅O₂ in hafnia's polar orthorhombic form, with Hf and Zr in alternate (001) planes", "Capture at the (+1/0) level of Mg_Hf in Hf₀.₅Zr₀.₅O₂ in hafnia's polar orthorhombic form, with Hf and Zr in alternate (001) planes, alone and with a neighbouring defect", "Capture at the (+1/0) level of Si_Hf in Hf₀.₅Zr₀.₅O₂ in hafnia's polar orthorhombic form, with Hf and Zr in alternate (001) planes, alone and with a neighbouring defect"], "method": "Every value is calculated by DFT, and not measured, in our plane-wave PAW DFT code. Each is under its method's name: the screened hybrid HSE06; DD-r²SCAN, which is r²SCAN with a share of 1/ε∞ = 0.205 of unscreened exact exchange; the middle-range hybrid HISS; or plain r²SCAN, whose gap is too narrow. The cell has 144 sites, on r²SCAN's lattice, with one mean-value k-point and smooth cutoffs centred on 510 eV (HSE06 and HISS) and 540 eV (DD-r²SCAN and r²SCAN). Each charge's start came from a search of many sites, shapes and spins in r²SCAN and HSE06, on an earlier build. HSE06 relaxed those starts. To find two states that a downhill path joins, one charge's structure is then given the other charge and relaxed. Each method relaxed both states at those spins, and followed each along the line through the minima, with closed shells kept unpolarised. Lower electronic states were searched for at both minima's structures, and not at the other points. The points take a looser SCF tolerance than the default, which moved a test's energy by under 0.2 meV. Where the carrier leaves its orbital on the defect, the difference of the two curves is extended as a straight line. Levels have Kumagai and Oba's correction (Phys. Rev. B 89, 195205), and count from that method's own band edges. The ions beyond the cell are added, as a second vibration that a point charge displaces, to the relaxation energies, Huang–Rhys factors, light, barriers and cross-sections. Cross-sections follow Alkauskas, Yan and Van de Walle (Phys. Rev. B 90, 075202), on each method's anharmonic curves. All take HSE06's electron–phonon coupling with the bands within 26 meV of the edge, uncorrected for the cell's charge, and a point charge's Sommerfeld factor at HSE06's harmonic mean mass. That analysis is by our own code. There is no spin–orbit coupling, dispersion term, vibrational entropy or narrowing of the gap by vibrations.", "lab_check": {"result": "This kind missed most of the marks that were set before it was compared with measurements. Only its levels passed. The figures are HSE06's, mostly for Si, Ge and GaN, and no gate oxide or silicon nitride was checked.", "levels": "Passed in HSE06 and DD-r²SCAN, and missed in the other two. 55 of 57 were found, and missed by 0.13 eV on average (10% of the gap), and by up to 0.67. DD-r²SCAN's missed by 0.13, HISS's by 0.18 and r²SCAN's by 0.28. Differences within a host missed by 0.14 eV, which is 90% of their mean size, though those over 0.2 eV had the right sign in 93% of pairs. The only three in oxides (Ga₂O₃ and ZnO) were all about 0.4 eV too shallow (34 to 71% of their depth). HSE06's gaps of GaN and AlN are 8% too narrow, and the other hybrids' 5 to 16% too wide. Oxides' gaps may be further off.", "relaxation_energies": "Missed. 20 were too large by 0.17 eV on average (53% of the measured mean), as an offset and not a factor, and the other hybrids' were larger still. In GaN about 0.07 eV of that comes from how the measured ones are defined. Changes within a host were good to 28%, and those over 0.1 eV had the right sign in 96% of pairs. Ten phonon energies were 37% too low, largely as they leave out the ions beyond the cell.", "light": "Missed. All 16 energies were too low, by 0.45 eV on average (17%; DD-r²SCAN's missed by 12% and HISS's by 11%) and by up to 1.3 in ZnO, though changes over 0.2 eV within a host all had the right sign. Ten widths in GaN were within 11% on average, but their order was unreliable.", "cross_sections": "Missed badly. 30 of 44 got a value. The 16 that release under three times their relaxation energy were off by a median factor of 10, and by up to 10⁵. The other 14 were off by a median factor of about 6,000, and by up to 10¹⁰ or more, nearly all too low, as were all 7 at attractive centres.", "barriers": "Missed. The cross-sections' own had a value for only 11, which missed by 0.02 eV on average, or as much as their size. Of the 16 classical barriers on the curves, 8 were under 0.1 eV, and the rest were 0.12 to 2.3 eV. So a high barrier or a small cross-section here doesn't show that the real capture is slow."}, "known_error": "A random sample, of 69 levels of 25 defects, was repeated in HSE06 in a cell about twice as large, at one k-point. In gaps over 2 eV the levels moved by 0.3% of the gap on average, the relaxation energies by 1.5% of their mean and the barriers by 5% of theirs. In narrower gaps those were 1.3%, 7% and 27%, the last mostly in a few cases. Cross-sections typically moved under twofold, but at worst by over 10⁵ (in Ge). By the later, fuller set of those repeats, about one in nine distances between the minima, and one in seven Huang–Rhys factors, moved by 10% or more. Searching 26 crossings in all coordinates changed their barriers by about 20% of their mean, and lowered 5 by over 0.1 eV. In a small cell, VASP's HSE06 repeated 172 sums of the two relaxation energies to 0.3% of their mean in the wider gaps, and to 0.5% in the narrower. In one more it ended in another electronic state, and was 55% higher. A barrier that rests on an extended curve is rough. Searching 61 defects again, with three times the random moves, found a lower state at 7 of their 183 stable charges (4%).", "definitions": "Q is the mass-weighted distance along the straight line from the higher charge's minimum (x = 0) to the lower's (x = 1). A charge's relaxation energy is its energy at the other's structure above its own minimum. Its phonon energy is from the cell's curvature along Q about that minimum, and its Huang–Rhys factor counts the phonons in its relaxation. A barrier on the curves is the least classical energy at which the two states meet, with the carrier at its band's edge. Tunnelling or a crossing off the line can make a real activation energy far lower, and a repulsive centre's field adds to it. Marcus's is (released − λ)²/4λ, for the mean relaxation energy λ, where the two are within twofold. A capture is inverted if it releases more than the final charge's relaxation energy. Light's energies are vertical ones, between the level and that band's edge. They're given where they lie in the gap and both charges keep the carrier on the defect, and don't show that it glows. A width is at half height, for a Gaussian. It takes one vibration along the line for all those in the cell, and so is narrower than they would give wherever soft and stiff ones both take part. A cross-section is for direct capture by many phonons alone, into one final structure, and is the coefficient over √(3kT/m), with the density-of-states mass. It leaves out capture through excited or hydrogen-like states, other vibrations, Auger capture and light, so a real one can be far larger. The carrier is taken to be in its band, though many oxides trap holes by themselves. A host's atom between the sites, with an empty site beside it, has sometimes just swung aside by about 1 Å, with its bonds whole. A small v is a vacancy.", "notes_with_values_in_HSE06_unless_they_name_another_method": ["In this host HSE06 traps a hole with no defect, about 0.35 eV from its band's edge. So a defect binds one only by as much as its level is deeper than that.", "Some of these results are doubtful; see the notes after them."], "band_gap_eV": {"HSE06": 5.62, "DD-r²SCAN": 6.33, "HISS": 6.49, "r²SCAN": 4.47}, "level_above_valence_band_eV": {"HSE06": 0.74, "DD-r²SCAN": 1.08, "HISS": 1.13, "r²SCAN": 0.11}, "distance_between_the_minima_u½Å": {"HSE06": 3.17, "DD-r²SCAN": 3.13, "HISS": 3.14, "r²SCAN": 2.74}, "longest_move_of_an_atom_Å": {"HSE06": 0.27, "DD-r²SCAN": 0.27, "HISS": 0.28, "r²SCAN": 0.21}, "part_of_each_relaxation_energy_from_ions_beyond_the_cell_eV": 0.29, "states": [{"charge": 1, "net_spin_μB": 1, "structure_in_HSE06": "One O lies between the sites, with 1 O at 1.45 Å, 1 Mg at 1.96 Å and 1 Zr at 2.14 Å. One Mg lies 0.34 Å from a 7-fold site of Hf, with 7 O at 1.96 to 2.47 Å. One Si lies 0.45 Å from a 7-fold site of Hf, with 4 O at 1.65 to 1.69 Å. A 3-fold site of O is empty, 1.10 Å from the O, 2.32 Å from the Mg and 2.36 Å from the Si. Of the host's other atoms, these have drawn apart: Zr–O from 2.13 to 2.77 Å.", "relaxation_is_a_rough_one_from_an_extended_curve_in": "HSE06, DD-r²SCAN and r²SCAN", "relaxation_energy_eV": {"HSE06": 1.14, "DD-r²SCAN": 1.2, "HISS": 1.3, "r²SCAN": 0.8}, "phonon_energy_meV": {"HSE06": 29, "DD-r²SCAN": 30, "HISS": 31, "r²SCAN": 25}, "Huang_Rhys_factor": {"HSE06": 33.0, "DD-r²SCAN": 34.0, "HISS": 36.0, "r²SCAN": 24.0}}, {"charge": 0, "net_spin_μB": 0, "structure_in_HSE06": "One O lies between the sites, with 1 O at 1.45 Å, 1 Mg at 1.96 Å and 1 Zr at 2.15 Å. One Mg lies 0.33 Å from a 7-fold site of Hf, with 7 O at 1.96 to 2.45 Å. One Si lies on a 7-fold site of Hf, with 4 O at 1.67 to 1.70 Å. A 3-fold site of O is empty, 1.09 Å from the O, 2.32 Å from the Mg and 2.26 Å from the Si.", "relaxation_energy_eV": {"HSE06": 1.64, "DD-r²SCAN": 1.65, "HISS": 1.7, "r²SCAN": 1.25}, "phonon_energy_meV": {"HSE06": 34, "DD-r²SCAN": 34, "HISS": 35, "r²SCAN": 33}, "Huang_Rhys_factor": {"HSE06": 44.0, "DD-r²SCAN": 43.0, "HISS": 44.0, "r²SCAN": 33.0}}], "electron_capture": {"reaction": "Mg_Hf–Si_Hf(+1) + e⁻ → Mg_Hf–Si_Hf(0)", "centre": "attractive", "energy_released_eV": {"HSE06": 4.88, "DD-r²SCAN": 5.25, "HISS": 5.36, "r²SCAN": 4.36}, "Marcus's_barrier_eV": {"HSE06": 2.2, "DD-r²SCAN": "over 2.5", "HISS": 2.48, "r²SCAN": "over 2.5"}, "emitted_light_eV": {"HSE06": 3.24, "DD-r²SCAN": 3.6, "HISS": 3.66, "r²SCAN": 3.11}, "its_width_at_0_K_eV": {"HSE06": 0.66, "DD-r²SCAN": 0.66, "HISS": 0.66, "r²SCAN": 0.6}, "doubts_on_the_cross_section": "An attractive centre often captures much faster through its hydrogen-like states.", "direct_multiphonon_cross_section_at_300_K_cm²": {"HSE06": "under 1e-24", "DD-r²SCAN": "under 1e-24", "HISS": "under 1e-24", "r²SCAN": "under 1e-24"}, "in_HSE06": {"coupling_eV_per_u½Å": 0.018, "coupling_taken_at": "Mg_Hf–Si_Hf(+1)", "Sommerfeld_factor_at_300_K": 9.2}}, "hole_capture": {"reaction": "Mg_Hf–Si_Hf(0) + h⁺ → Mg_Hf–Si_Hf(+1)", "centre": "neutral", "energy_released_eV": {"HSE06": 0.74, "DD-r²SCAN": 1.08, "HISS": 1.13, "r²SCAN": 0.11}, "barrier_rests_on_an_extended_curve_in": "HSE06, DD-r²SCAN and r²SCAN", "barrier_on_the_curves_eV": {"HSE06": 0.04, "DD-r²SCAN": 0.0, "HISS": 0.01}, "Marcus's_barrier_eV": {"HSE06": 0.08, "DD-r²SCAN": 0.02, "HISS": 0.02, "r²SCAN": 0.2}, "absorbed_light_that_frees_the_carrier_eV": {"HSE06": 2.38, "DD-r²SCAN": 2.73, "HISS": 2.83, "r²SCAN": 1.36}, "direct_multiphonon_cross_section_at_300_K_cm²": {"HSE06": 1.3e-15, "DD-r²SCAN": 5e-15, "HISS": 4.4e-15, "r²SCAN": 8.9e-18}, "its_range_among_the_hybrids_in_decades": 0.6, "in_HSE06": {"coupling_eV_per_u½Å": 0.013, "coupling_taken_at": "Mg_Hf–Si_Hf(+1)", "Sommerfeld_factor_at_300_K": 1.0, "coefficient_at_300_K_cm³_per_s": 9.3e-09, "cross_section_cm²": {"150 K": 1.3e-15, "450 K": 1.2e-15}, "its_activation_energy_near_300_K_eV": 0.0}}, "agreement_between_methods": {"the_level_lies": {"in the gap's lower half": "HSE06, DD-r²SCAN, HISS and r²SCAN"}, "the_lower_barrier_on_the_curves_is": {"the hole's": "HSE06, DD-r²SCAN, HISS and r²SCAN"}, "the_electron's_capture_is": {"inverted": "HSE06, DD-r²SCAN, HISS and r²SCAN"}, "the_hole's_capture_is": {"not inverted": "HSE06, DD-r²SCAN, HISS and r²SCAN"}, "range_of_λ_among_the_hybrids_as_percent_of_its_mean": 8}, "atoms_in_HSE06": {"orbital_that_takes_the_carrier": "By Löwdin's projections at x = 0.5 and one k-point, which can make like atoms differ, it has 44% on O12 (mostly p) and 33% on O6 (mostly p), and 6% on the half of the atoms that is furthest from the defect.", "bonds_and_near_distances_that_change_most_Å_from_+1_to_0": ["O6–O12 2.20 → 2.60", "Zr5–O6 2.766 → 2.475", "Zr1–O6 2.573 → 2.357", "Zr2–O12 2.277 → 2.140", "O12–Zr3 2.230 → 2.104", "Zr4–O5 2.438 → 2.540", "Hf1–O14 2.088 → 2.170"], "columns": "atom | place at x = 0, in Å from the defect's middle | move to x = 1, in Å | moments at x = 0 and 1, in μB | Bader charges likewise", "nearest_atoms": ["O1 | 1.06 -0.07 -0.57 | -0.01 -0.01 0.01 | 0.00 0.00 | -0.74 -0.74", "Mg1 | 0.88 1.60 0.45 | 0.01 -0.03 0.02 | 0.00 0.00 | 1.77 1.77", "Si1 | -1.96 -1.16 0.58 | 0.07 -0.07 -0.15 | 0.01 0.00 | 3.29 3.27", "O2 | 2.50 0.09 -0.65 | -0.01 0.00 0.01 | 0.00 0.00 | -0.79 -0.80", "O3 | -2.55 0.09 -0.31 | 0.00 -0.03 -0.07 | 0.01 0.00 | -1.57 -1.57", "O4 | -1.20 -0.42 1.87 | 0.04 -0.01 -0.13 | 0.00 0.00 | -1.55 -1.55", "O5 | -3.01 -2.22 1.36 | 0.07 -0.04 -0.07 | 0.00 0.00 | -1.55 -1.55", "O6 | -0.93 -2.02 -0.45 | -0.02 -0.03 -0.26 | 0.42 0.00 | -1.28 -1.57", "O7 | -0.54 2.35 1.59 | 0.01 0.00 -0.01 | 0.00 0.00 | -1.42 -1.42", "O8 | 2.16 2.75 1.57 | 0.01 0.00 0.01 | 0.00 0.00 | -1.42 -1.42", "Zr1 | 0.71 -1.30 -2.30 | -0.06 -0.02 0.02 | 0.00 0.00 | 2.73 2.74", "O9 | 2.02 2.69 -1.04 | -0.01 0.00 0.01 | 0.00 0.00 | -1.42 -1.42", "O10 | 1.45 0.32 2.15 | 0.01 -0.02 0.00 | 0.00 0.00 | -1.36 -1.37", "O11 | -0.73 2.35 -1.02 | -0.01 0.01 -0.01 | 0.00 0.00 | -1.39 -1.39", "Zr2 | -2.08 -3.75 2.78 | 0.07 0.04 -0.02 | 0.01 0.00 | 2.75 2.75", "Zr3 | 0.63 -1.33 2.79 | -0.03 -0.04 0.00 | 0.00 0.00 | 2.74 2.73", "Zr4 | -4.73 -1.33 2.83 | 0.01 0.00 0.00 | 0.00 0.00 | 2.75 2.74", "Hf1 | 1.01 -3.83 0.34 | -0.08 0.05 0.04 | -0.01 0.00 | 2.76 2.76", "Zr5 | -2.15 -3.74 -2.24 | 0.05 0.07 0.04 | 0.00 0.00 | 2.74 2.75", "O13 | 2.61 0.30 4.64 | 0.00 -0.01 0.01 | 0.00 0.00 | -1.38 -1.38", "O14 | 2.69 -4.80 -0.45 | -0.03 0.01 -0.01 | 0.00 0.00 | -1.38 -1.38"]}, "curves_in_HSE06": {"columns": "x | Q in u½Å | the cell's energy in eV above its own minimum, of Mg_Hf–Si_Hf(+1) | of Mg_Hf–Si_Hf(0). Brackets mark a point that the curve leaves out, as one charge's electrons are changing their state there or before it, and a dash one that wasn't obtained.", "points": ["-1.39 | -4.39 | 2.623 | (7.733)", "-1.06 | -3.36 | 1.431 | 5.952", "-0.73 | -2.31 | 0.628 | 4.171", "-0.39 | -1.22 | 0.163 | 2.635", "0.00 | 0.00 | 0.000 | 1.354", "0.25 | 0.79 | 0.061 | 0.758", "0.50 | 1.59 | 0.230 | 0.336", "0.75 | 2.38 | 0.484 | 0.084", "1.00 | 3.17 | (0.747) | 0.000", "1.66 | 5.26 | – | 0.607", "1.99 | 6.32 | – | 1.411", "2.33 | 7.40 | – | 2.615"]}, "host_crystal": {"primitive_cell_Å": ["0.0000 5.0511 0.0000", "-0.0077 0.0000 5.0781", "5.2654 0.0000 -0.0080"], "supercell_matrix": [[-2, 1, -1], [1, -2, -1], [-1, -2, 1]], "nearest_image_Å": 12.5, "means_over_directions_in_r²SCAN": {"optical_permittivity": 4.88, "static_permittivity": 23.6, "mean_longitudinal_optical_phonon_meV": 83}, "masses_of_one_band_and_valley_in_HSE06": {"electron": {"density_of_states": 1.8, "harmonic_mean": 1.8}, "hole": {"density_of_states": 2.5, "harmonic_mean": 1.7}}}, "notes_on_the_results": {"notes_with_values_in_HSE06_unless_they_name_another_method": ["The search for starts, in HSE06 or r²SCAN, met a state well under its own lowest Mg_Hf–Si_Hf(+1), at this charge or another, in which the host had rearranged further or another defect had formed. That state wasn't taken as a start.", "With no defect, this host traps two holes in HSE06 as an O–O bond, and this level is little deeper than that, if at all. "]}, "run_times": ["HSE06 relaxation and search for lower electronic states in our DFT code, 3 runs (144 atoms): 29 to 32 s each on one H100.", "HSE06 in our DFT code: both charges' relaxations, the points of both curves, and the searches for lower electronic states (144 atoms): 214 s on one H100.", "HSE06 relaxation of the perfect supercell, and band edges in the primitive cell, in our DFT code (144 atoms): 24 s on one H200.", "HSE06 electron–phonon couplings with the band edges in our DFT code (144 atoms): 133 s on one H100.", "DD-r²SCAN in our DFT code: both charges' relaxations, the points of both curves, and the searches for lower electronic states (144 atoms): 302 s on one H100.", "DD-r²SCAN relaxation of the perfect supercell, and band edges in the primitive cell, in our DFT code (144 atoms): 24 s on one H200.", "HISS in our DFT code: both charges' relaxations, the points of both curves, and the searches for lower electronic states (144 atoms): 283 s on one H100.", "HISS relaxation of the perfect supercell, and band edges in the primitive cell, in our DFT code (144 atoms): 34 s on one H200.", "r²SCAN in our DFT code: both charges' relaxations, the points of both curves, and the searches for lower electronic states (144 atoms): 968 s on 32 vCPUs (Intel Xeon 6975P-C).", "r²SCAN relaxation of the perfect supercell, and band edges in the primitive cell, in our DFT code (144 atoms): 17 s on 32 vCPUs (AMD EPYC)."]}